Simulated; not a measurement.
{"formula": "Y3ScIn", "space_group": "Cmcm", "property": "plasma frequency and Fermi velocity", "method": {"name": "r²SCAN", "program": "The DFT code and BoltzTraP2 26.3.1", "known_error": "In our tests on 28 metals, its plasma frequencies missed the measured ones by 13% in the median and were mostly too high, most of all in the magnets Fe and FeSn, at 1.7 and 2.6 times the measured."}, "notes": ["BoltzTraP2 interpolated the bands from 1260 irreducible k-points. The sums over the Fermi surface are at 300 K, without spin–orbit coupling. The plasma frequency is Drude's, unscreened. All electrons are taken to have one mean free path λ, which isn't calculated. Correlations that make electrons heavier are left out.", "These are the figures of the magnetic order that is given, and can change much with that order.", "The remaining notes are on the crystal's structure and ground state.", "r²SCAN can give a metal moments that are too large, or that the real one lacks, and can choose the wrong order."], "values": {"plasma_frequency_eV": 1.68, "rms_fermi_velocity_1e5_m_per_s": 2.05, "resistivity_times_mean_free_path_1e-16_ohm_m2": 39.3, "lowest_plasma_frequency_eV": 1.09, "highest_plasma_frequency_eV": 1.93, "resistivity_times_mean_free_path_along_best_axis_1e-16_ohm_m2": 30.6, "resistivity_times_mean_free_path_along_worst_axis_1e-16_ohm_m2": 89.4}, "structure": {"cell": {"a": 4.845, "b": 24.248, "c": 4.858}, "sites": [["Y", "4c", 0, 0.055, 0.25], ["Y", "4c", 0, 0.2502, 0.25], ["Y", "4c", 0, 0.4415, 0.25], ["Sc", "4c", 0, 0.8471, 0.25], ["In", "4c", 0, 0.6539, 0.25]], "relaxed_in": "r²SCAN", "starting_structure": "a calculated one from the Alexandria database"}, "ground_state": {"method": "r²SCAN", "program": "dft", "energy_above_hull_meV_per_atom": 75, "magnetic_order": "antiferromagnetic"}, "notes_on_the_results": {"notes": ["The plasma frequency is 1.93 eV along a, 1.89 along c and 1.09 along b, with a root mean square of 1.68. On their own k-mesh, these sums have 0.74 states per eV and atom at the Fermi level.", "The resistivity times λ is 30.6 × 10⁻¹⁶ Ω m² along a, 30.7 along c and 89.4 along b, with a harmonic mean of 39.3."]}, "run_times": {"this_property": ["r²SCAN single point with band energies, 11 runs (20 atoms, 140 k-points, spin-polarised): from 52 s (bands at 41 k-points) to 2.8 min (bands at 320 k-points) on 16 vCPUs (AMD EPYC), summing to 22 min.", "BoltzTraP2, band interpolation and Boltzmann transport, 5 runs (20 atoms, 30 bands): from 6 s (41 irreducible k-points) to 18 s (1,260 irreducible k-points) on 4 vCPUs (AMD EPYC), summing to 48 s.", "Together these used 5.8 vCPU-hours."]}}